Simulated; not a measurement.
{"formula": "CsFeF3", "space_group": "Cmmm", "property": "electric field gradients and quadrupole couplings", "method": {"name": "r²SCAN+U (U = 2.5 eV on Fe)", "program": "dft", "known_error": "In our tests on 74 crystals, none a known magnet or with a U, 83 quadrupole couplings lay typically 10% from the measured ones, but small ones can be far off, and in four salts with nearly degenerate d orbitals Fe's Mössbauer splittings were mostly 1.6 to 3 times too large."}, "notes": ["The gradients are for atoms at rest. Vzz is the tensor's principal value of largest size. A coupling is the size of eQVzz/h, for the isotope's tabulated quadrupole moment Q (Stone, IAEA, INDC(NDS)-0833, 2021). A site's number counts its element's sites in the structure's order.", "The gradients are those of the magnetic state, whose order, uneven filling of the orbitals or slight distortion can give a site a gradient or an asymmetry that the structure's symmetry forbids. Where it makes a site's atoms differ, the largest is given. An NQR line leaves out the hyperfine field of that order, which would split it.", "The remaining notes are on the crystal's structure and ground state.", "In our tests on five chlorides and bromides, the gap in r²SCAN with a U was up to 1.5 eV too narrow. We have tested no fluoride, whose gap may be several eV too narrow.", "r²SCAN+U can choose the wrong magnetic order, or give one to a crystal that really has none.", "With a U, an order of the d orbitals can distort a crystal far more than it really does."], "caution": "The crystal's structure or ground state is in some doubt; see the notes after the results.", "structure": {"cell": {"a": 5.919, "b": 6.068, "c": 4.337}, "sites": [["Cs", "2a", 0, 0, 0], ["Fe", "2c", 0.5, 0, 0.5], ["F", "2b", 0.5, 0, 0], ["F", "4f", 0.25, 0.25, 0.5]], "relaxed_in": "r²SCAN+U (U = 2.5 eV on Fe)", "starting_structure": "a calculated one from the Materials Project"}, "values": {"sites": {"Cs": {"Vzz_1e21_V_per_m2": -1.97, "asymmetry": 0.03, "Vzz_axis": "along a (towards a neighbouring F)", "isotope": "133Cs", "quadrupole_coupling_size_MHz": 0.164, "highest_NQR_line_MHz": 0.035}, "Fe": {"Vzz_1e21_V_per_m2": 21.1, "asymmetry": 0.06}, "F1": {"Vzz_1e21_V_per_m2": 8.98, "asymmetry": 0.24}, "F2": {"Vzz_1e21_V_per_m2": 9.23, "asymmetry": 0.1}}}, "ground_state": {"method": "r²SCAN+U", "program": "dft", "energy_above_hull_meV_per_atom": 20, "magnetic_order": "antiferromagnetic"}, "notes_on_the_results": {"notes": ["The remaining notes are on the crystal's structure and ground state.", "The crystal's relaxation began in space group Pm-3m with 5 atoms in the primitive cell, and didn't keep that symmetry.", "The crystal lies 20 meV per atom above another structure of this formula, one from the Materials Project in space group Cmcm.", "The electrons with a U may settle in several states, and this is the lowest that a search found in this cell."]}, "run_times": {"this_property": ["r²SCAN+U single point with electric field gradients (10 atoms, 288 k-points, spin-polarised): 27 s on 4 vCPUs (AMD EPYC)."]}}